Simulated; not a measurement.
{"formula": "Cr2Rh3Pt3", "space_group": "Pmmm", "property": "magnetocrystalline anisotropy and orbital moments", "method": {"name": "r²SCAN with spin–orbit coupling, in the projected form, by second variation, summed by tetrahedra", "program": "dft", "known_error": "On 20 ferromagnetic metals in our tests, given their measured structures and orders, it had the measured easy direction for 16 and the anisotropy constant within a factor of two for 10, but another order can reverse its sign. r²SCAN has no unique form for spins that can tilt. On 60 random magnets with small cells, in the DFT code but with smearing, older PAW data and coarser k-meshes, the spin–orbit part in its multicollinear form, which we trust less, differed from the projected form's by a median of 21%, and had the other sign for 6. In the projected form, second variation came within 10% of self-consistent runs for 56 of the 58 of those that had both."}, "notes": ["With so heavy an element, second variation can be a third off a self-consistent result.", "The anisotropy is for 0 K, and includes the dipolar energy. We haven't tested the orbital moments against measurements.", "The remaining notes are on the crystal's structure and ground state.", "r²SCAN puts the magnetic metals Cr, Fe and Co too low in energy beside many of their compounds, so one that has been made can seem unstable, most of all where that element is among its competing phases.", "r²SCAN can give a metal moments that are too large, or that the real one lacks, and can choose the wrong order."], "values": {"anisotropy_constant_MJ_per_m3": 0.48, "anisotropy_energy_meV_per_magnetic_atom": 0.17, "easy_axis": "b", "hard_axis": "c", "direction_is_clear_of_the_k_point_error": true, "orbital_moments_μB": {"spins along b": {"Cr": 0.035}, "spins along a": {"Cr": 0.041}}}, "structure": {"cell": {"a": 3.841, "b": 3.852, "c": 7.68}, "sites": [["Cr", "2q", 0, 0, 0.246], ["Rh", "1b", 0.5, 0, 0], ["Rh", "1d", 0.5, 0, 0.5], ["Rh", "1e", 0, 0.5, 0], ["Pt", "1g", 0, 0.5, 0.5], ["Pt", "2t", 0.5, 0.5, 0.2472]], "relaxed_in": "r²SCAN", "starting_structure": "a calculated one from the Alexandria database"}, "ground_state": {"method": "r²SCAN", "program": "dft", "energy_above_hull_meV_per_atom": 10, "magnetic_order": "antiferromagnetic"}, "notes_on_the_results": {"notes": ["In the calculated order, spins are opposed in all of the Cr–Cr pairs at 3.78 Å and in all at 3.85 Å. The real crystal's pattern can be another.", "Spin–orbit coupling is added to the collinear state by second variation. In r²SCAN the spin moments within atomic spheres are Cr ±3.02 μB.", "The easiest direction is b. Spins along a cost 0.172 meV per magnetic atom more, and along c, the hardest, 1.039. The barrier between the first two is K = 0.48 MJ/m³, to within about 0.09 from the k-points and how they are summed.", "In meV per magnetic atom, the energy along a less that along b is made of +0.174 from spin–orbit coupling in second variation with smearing, −0.002 from removing the smearing and +0.000 from the dipolar fields between the atoms (without a sample's shape). Half the change in each element's spin–orbit energy is Cr −0.033, Rh −0.188, Pt +0.381. That splits what two elements cause together equally between them, and would add up to the first part if second order were exact.", "Orbital moments are means over a site's atoms, projected on orthogonalised (Löwdin) atomic orbitals, in second variation, and positive where parallel to the atom's spin.", "The dipolar part is summed over the spin density of the run without spin–orbit coupling. It leaves out each atom's field on itself, taking an atom to be all the points that lie nearest to it.", "In its projected form, r²SCAN sees the spin density only along the direction that is being tested, so a tilt of the spins away from that direction has no exchange field.", "The finest k-mesh has 6,615 points. The directions' energies are summed on it by tetrahedra, which have no smearing but converge more slowly with the k-mesh. The density, the spin and orbital moments and the elements' shares have a Gaussian smearing of 0.1 eV. The PAW data and the cutoff, of 627 eV, are the defaults of the DFT code."]}, "run_times": {"this_property": ["r²SCAN single point (16 atoms, 245 k-points, spin-polarised): 8.0 min on 8 vCPUs (Intel Xeon).", "NumPy and SciPy, dipolar sum over the spin density: 15 s on 8 vCPUs (Intel Xeon).", "r²SCAN single point with force-theorem magnetic anisotropy, continued from the converged state, 2 runs (16 atoms, 245 k-points, spin-polarised): 23 min (6,615-point k-mesh for the non-self-consistent bands) and 26 min (1,960-point k-mesh for the non-self-consistent bands) on 8 vCPUs (Intel Xeon).", "Together these used 7.6 vCPU-hours."]}}